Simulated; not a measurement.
{"formula": "Cr4Si2O7Cl2", "space_group": "Pc", "property": "orbital make-up of the electronic states", "method": {"name": "r²SCAN+U (U = 1 eV on Cr), with Löwdin's projections of the states", "program": "our DFT code", "known_error": "In our tests on eleven compounds of Cr to Ni, VASP's U, which acts on other orbitals than our DFT code's, gave the d states 1 to 9 points more of the valence edge, in one made the lowest empty state another band's, and moved the d states' centre up by up to 0.4 eV and the anion's p down by up to 0.6 in the five where those were compared, while another choice of orbitals often changes a share by 10 to 60% of itself."}, "notes": ["Our DFT code projects the states on free atoms' orbitals, made orthogonal by Löwdin's method, and our own script averages over energy, so counts and shares are approximate.", "A shell's centre is the mean energy of the middle 80% of its filled states, over all its element's atoms, and its marks are the means around their 10% and 90% points. Its count includes its share of the bonds, so a formally empty shell has one too.", "What a shell has below the lowest energy that is counted, as in the 2s bands of N, O and F, is left out, so its count can be short.", "Energies are from the valence-band top, and states are counted down to −12 eV. A shell may have gaps between its marks, so its centre is a mean and needn't be a level. Weight in a distant band can pull a mark far out, and the centre too.", "The U lowers the filled states of the shell that it acts on and raises the empty ones, so these figures depend on its size.", "The shares of the highest filled and the lowest empty state are means over any states that are degenerate with them. Those within 0.3 eV can differ, since a flatter band nearby can outweigh that state.", "The rest of the states lies in shells that aren't named, such as most elements' outer s, or in no orbital, as between the atoms. Most metals' empty p shells aren't projected on, so their neighbours' counts and shares take in part of that weight.", "The remaining notes are on the crystal's structure and ground state.", "In our tests on oxides, the gap in r²SCAN with a U missed measured ones by 0.5 eV on average, and was about as often too wide as too narrow.", "r²SCAN+U can choose the wrong magnetic order, or give one to a crystal that really has none."], "caution": "The crystal's structure or ground state is in some doubt; see the notes after the results.", "values": {"filled_shells": {"Cr 3d": {"electrons_per_atom": 4.4, "centre_eV": -1.76, "lower_mark_eV": -5.4, "upper_mark_eV": -0.5}, "Si 3p": {"electrons_per_atom": 0.9, "centre_eV": -6.96, "lower_mark_eV": -8.7, "upper_mark_eV": -4.2}, "O 2p": {"electrons_per_atom": 5.1, "centre_eV": -5.48, "lower_mark_eV": -8.2, "upper_mark_eV": -3.2}, "Cl 3p": {"electrons_per_atom": 5.6, "centre_eV": -3.75, "lower_mark_eV": -5.1, "upper_mark_eV": -2.2}}, "shares_within_0.3_eV_of_the_valence_band_top_percent": {"Cr 3d": 73, "Cl 3p": 15, "O 2p": 5, "the rest": 7}, "shares_within_0.3_eV_of_the_conduction_band_bottom_percent": {"Cr 3d": 75, "O 2p": 10, "Cl 3p": 4, "Si 3p": 2, "the rest": 9}, "shares_of_the_highest_filled_state_percent": {"Cr 3d": 73, "Cl 3p": 15, "O 2p": 6, "the rest": 6}, "shares_of_the_lowest_empty_state_percent": {"Cr 3d": 76, "O 2p": 8, "Cl 3p": 3, "Si 3p": 3, "the rest": 11}}, "structure": {"cell": {"a": 6.451, "b": 12.751, "c": 10.4, "beta": 92.67}, "sites": [["Cr", "2a", 0, 0.0364, 0], ["Cr", "2a", 0.0044, 0.2833, 0.4761], ["Cr", "2a", 0.3013, 0.0984, 0.3016], ["Cr", "2a", 0.3829, 0.13, 0.8031], ["Cr", "2a", 0.3477, 0.3591, 0.2814], ["Cr", "2a", 0.4056, 0.3723, 0.7859], ["Cr", "2a", 0.7275, 0.2322, 0.9733], ["Cr", "2a", 0.7399, 0.4591, 0.5887], ["Si", "2a", 0.2346, 0.2589, 0.0458], ["Si", "2a", 0.2463, 0.4951, 0.5275], ["Si", "2a", 0.511, 0.0037, 0.5454], ["Si", "2a", 0.5121, 0.2423, 0.536], ["O", "2a", 0.0289, 0.1962, -0.0014], ["O", "2a", 0.0391, 0.4285, 0.5493], ["O", "2a", 0.2051, 0.3839, 0.0787], ["O", "2a", 0.3063, 0.0246, 0.9457], ["O", "2a", 0.3123, 0.2759, 0.4422], ["O", "2a", 0.3193, 0.4966, 0.3801], ["O", "2a", 0.3313, 0.2185, 0.1835], ["O", "2a", 0.4059, 0.2539, 0.9331], ["O", "2a", 0.4555, -0.0044, 0.1945], ["O", "2a", 0.4344, 0.4546, 0.6244], ["O", "2a", 0.4536, 0.2425, 0.6848], ["O", "2a", 0.5621, 0.1214, 0.4957], ["O", "2a", 0.6975, 0.0751, 0.0134], ["O", "2a", 0.7089, 0.3148, 0.5084], ["Cl", "2a", 0.0081, 0.1118, 0.6647], ["Cl", "2a", 0.7386, 0.3669, 0.1847], ["Cl", "2a", 0.8107, 0.3864, 0.8536], ["Cl", "2a", 0.94, 0.1294, 0.3405]], "relaxed_in": "r²SCAN+U (U = 1 eV on Cr)", "starting_structure": "a calculated one from the Materials Project"}, "ground_state": {"method": "r²SCAN+U", "program": "our DFT code", "energy_above_hull_meV_per_atom": 53, "magnetic_order": "ferrimagnetic"}, "notes_on_the_results": {"notes": ["The remaining notes are on the crystal's structure and ground state.", "The lowest calculated mixture of competing phases rests on the fitted energy of Cr, with which that metal's compounds are usually off by 0.1 eV for each of its atoms, and seldom by over 0.3. Alloys and other metal-rich compounds of Cr are left out in r²SCAN+U, and one of them might lower the mixture.", "The electrons with a U may settle in several states, and this is the lowest that a search found in this cell."]}, "run_times": {"this_property": ["Our DFT code, r²SCAN+U single point with density of states (60 atoms, 36 k-points, 270-point k-mesh for the density of states, spin-polarised): 33 min on 16 vCPUs (Intel Xeon)."]}}